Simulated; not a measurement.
{"film": "amorphous In–Ga oxide (In:Ga = 1:2)", "defect": "one added Cl", "series": "Added Cl atoms in amorphous In–Ga oxide (In:Ga = 1:2), from site to site", "method": "Plane-wave PAW DFT in our DFT code, at the one k-point (¼, ¼, ¼) and at the film's own fixed lattice. r²SCAN found the structures, with the middle of a smooth cutoff at 330 eV in the searches and then at 540 eV. HSE06, DD-PBE0 and HISS are single points at those structures, at 510 eV. DD-PBE0 has 1/ε∞ = 0.284 of exact exchange, by the film's calculated ε∞, and HISS is a double range-separated hybrid. An even number of electrons was relaxed without spin, and then tested for a lower magnetic state in r²SCAN, but not in the hybrids. \"HSE06, relaxed\" is no single point, but has each structure converged again in HSE06. At each charge DFT relaxed starting structures about the site. Where a first round of those gave a form of the wanted sort, with an even number of electrons, a learned potential proposed more. The lowest form of that sort was taken, which needn't be the lowest in the cell. Where hops were searched, it then settled, step by step, into any lower minimum that it reaches with its charge kept, either over less than 0.2 eV or, if that minimum is no hop away, by a way no higher than its lowest hop. The film wasn't annealed about it. Only the ion Cl⁻ was searched, between the film's atoms or in the place of an O that it pushes out. The first starts lay within about 3.5 Å of the chosen O, and were followed wherever they relaxed to. A formation energy has the Fermi level at the same method's conduction edge, counts Cl from ½Cl₂ at rest, and has Kumagai and Oba's correction for a charge's images. The edges are from a 2×2×2 mesh through Γ. Electrons that spread over more than a quarter of the atoms are the band's, and give no value. Atoms' charges and spins, lengths and harmonic wavenumbers are r²SCAN's, the last with all but the defect's own atoms held. A free energy adds the ideal gases, those atoms' modes and an O₂'s spin states, less the chosen O's three modes for each O of the film that those atoms include or replace, and no other change in the film's vibrations or edges. To see whether the glass itself had relaxed, each of r²SCAN's forms was undone and relaxed, which can miss a gain. A form one hop away wasn't, and may include one. It's the end of a hop that was recorded, and others may end lower. In, Ga and Zn count as bonded to O, F or N within 2.65, 2.35 and 2.5 Å, and to Cl within 0.35 more. Two anions are bonded within 2.1 Å, or 2.3 with Cl. A metal's count of O leaves out an added O₂. Its bond to O is broken or made if it passes that length by 0.15 Å on both sides. Coordinates are in Å from the middle of the defect's anions, or from the O that has most of a lone hole, as are a form's distances to the chosen site and to other forms. The film's change leaves out any atom that is added or taken out, with its bonds.", "film's_making": "The film is modelled by 8 cubic, periodic and stoichiometric cells of 180 atoms, with no surface and no hydrogen of their own. A learned potential cooled each from a melt, at 10 K/ps from 1,900 to 700 K, at no pressure. r²SCAN relaxed the cells to zero pressure, though a cube keeps a shear stress of about 1 GPa, and aged them: it put a vacancy (neutral, and +2) or a proton at each O, or a hydride beside each metal atom, relaxed, undid that and relaxed again, and kept any form that was over 0.04 eV lower with no O–O or metal–metal bond. A wider search can still find lower ones. A sputtered or ALD film isn't made so, and its structure may differ.", "known_errors": "At 30 sites of ten such defects in three compositions, r²SCAN's search was repeated with up to twice the starts and other random shakes. Of their 55 forms, 51 kept their energy within 0.05 eV. The other four differed by 0.3 to 0.5 eV (20 to 35% of r²SCAN's mean gap), two each way, so a search can miss a lower form. In cells four times as large, relaxed again in r²SCAN at the lower cutoff and with no new search, 55 formation energies moved by 0.13 eV, and 39 levels by 0.12 (root mean squares; both about 9% of that gap). Those of charged added O, of two holes and of two trapped electrons moved by up to 0.5. At the same structures, 16 r²SCAN levels differed in VASP by 0.04 eV, and 47 formation energies by 0.08 (root mean squares; 3 and 6% of that gap).", "lab_check": "No energy or level of this defect in an amorphous film was compared with a measurement, so those and their trends with composition are unchecked. In crystals, the enthalpies of making ZnCl₂, GaCl₃ and InCl₃ from their metals' oxides and Cl₂, with O₂ given off, were compared with measured ones, at 298 K and with r²SCAN's harmonic modes. HSE06's were 0.06 eV off for each Cl (a root mean square; 25% of these small enthalpies), within our bar of 0.2 eV, r²SCAN's 28%, DD-PBE0's 24% and HISS's 9%. HSE06's changes between metals were off by 12% of the measured changes, within our bar of 50%. None has dispersion, which would lower these open crystals, so errors may cancel there. HSE06's gap of amorphous InGaZnO₄ is 21% under measured ones, and DD-PBE0's and HISS's are 8 to 9% over.", "cell": {"atoms": "In24 Ga48 O108", "side_Å": 13.1, "film's_density_g/cm³": 5.82}, "site": "cell 4, site 120, an O that was chosen at random, apart from its cell's others", "cell's_gap_eV": {"r²SCAN": 1.86, "HSE06": 2.96, "DD-PBE0": 4.0, "HISS": 3.95, "HSE06, relaxed": 3.01}, "calculated_static_permittivity_in_the_correction": 12.8, "charges": [{"charge": "−1", "starting_structures": "54", "it_is": "a chloride ion", "its_anions": [{"atom": "Cl", "its_metals_(and_how_many_O_each_has)": "Ga at 2.45 Å (4 O), In at 2.84 Å (5 O), In at 2.99 Å (5 O)", "Bader_charge_e": -0.69}], "from_the_chosen_site_Å": 5.88, "film's_change": {"furthest_move": "O by 1.03 Å", "move_over_0.5_Å": "3 O and 2 Ga", "bonds_broken": "1 In–O and 2 Ga–O", "bonds_made": "1 In–O and 1 Ga–O"}, "atoms_within_3.5_Å_xyz": "Cl 0.00 0.00 0.00; Ga 1.98 -1.26 0.68; O 1.26 -0.88 2.36; In -0.25 0.51 2.79; O -1.97 1.36 1.60; O 1.97 -0.76 -2.02; In -0.68 -2.92 0.01; O -1.15 -2.11 -1.83; Ga -2.78 -0.27 1.18; O -2.99 0.52 -0.61; O 1.41 -2.79 -0.26; O -0.58 3.11 -0.20; Ga 2.78 0.77 -1.43; O 3.29 0.04 0.27; O -2.43 -2.08 0.94; Ga -2.36 2.38 -0.20; O 0.76 2.29 2.44", "its_own_atoms'_wavenumbers_cm⁻¹": [244, 205, 139], "formation_energy_eV": {"r²SCAN": -0.72, "HSE06": -0.64, "DD-PBE0": -1.14, "HISS": -1.25, "HSE06, relaxed": -0.69}, "of_which_the_images'_correction_in_r²SCAN_eV": 0.11, "to_add_for_a_free_energy_eV": {"against": "1 bar of Cl₂", "100 °C": 0.34}}], "notes": ["At charge −1, this is the form into which it settled while its hops were searched, 0.38 eV under the first search's lowest in r²SCAN.", "At charge −1, the film doesn't go back once the defect is undone, but in r²SCAN stays 0.06 eV over where it began."], "note_on_the_runs": "A run of rough relaxations has up to four, with the time of all and the steps of the longest.", "run_times": ["rough r²SCAN relaxations of a search, in our DFT code, 17 runs (180 to 181 atoms): 82 to 1,285 s each on 4 vCPUs (AMD EPYC, AMD EPYC 9755, Intel Xeon).", "relaxations with a learned potential, and not DFT (181 atoms): 7 s on one shared H100.", "r²SCAN relaxation and single point, in our DFT code, 4 runs (180 to 181 atoms): 211 to 670 s each on 8 vCPUs (AMD EPYC, AMD EPYC 9755, Intel Xeon).", "single points in HSE06, DD-PBE0, HISS, with the search for lower states, in our DFT code, 2 runs (181 atoms): 40 to 45 s each on one H100.", "HSE06 relaxation and single point, in our DFT code, 2 runs (181 atoms): 23 s each on one H100.", "r²SCAN force constants by finite differences, in our DFT code, 3 runs (180 to 181 atoms): 234 to 318 s each on 8 vCPUs (AMD EPYC, AMD EPYC 9755).", "the molecule Cl₂ in each method, with its modes, in our DFT code (2 atoms): 572 s on 8 vCPUs (Intel Xeon).", "rough r²SCAN relaxations of a search, in our DFT code (180 atoms): 8 s on one H200.", "r²SCAN relaxation and single point, in our DFT code (180 atoms): 12 s on one H200.", "single points in HSE06, DD-PBE0, HISS, with the search for lower states, in our DFT code (180 atoms): 38 s on one H200.", "HSE06 relaxation and single point, in our DFT code (180 atoms): 19 s on one H200.", "single points in r²SCAN, HSE06, DD-PBE0, HISS, with the search for lower states, in our DFT code (180 atoms): 125 s on one H200.", "single points in HSE06, with the search for lower states, in our DFT code (180 atoms): 38 s on one H200."]}